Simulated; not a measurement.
{"formula": "RbSb(CO3)2", "space_group": "C2/c", "property": "refractive index and optical absorption", "method": {"name": "r²SCAN by independent particles, moved to HSE06's gap, without excitons, local fields, phonons or spin–orbit coupling", "program": "dft", "known_error": "In our tests on 54 crystals with direct gaps over 1.2 eV, it missed the refractive index measured below the gap by 3% on average, while Abbe numbers were about a quarter too high, and absorption near the edge was often only half the measured."}, "notes": ["Local fields, which are strong in a molecule or a molecular ion, would lower the index most along its bonds, and can halve the birefringence, though they hardly changed a carbonate's. If p, d or f levels of Sb form a band edge, spin–orbit coupling mixes them, which can brighten a weak or forbidden transition, though not one that parity forbids, and can shrink the spread between polarisations.", "Coordinates of k are in the reciprocal axes of the conventional cell.", "The remaining notes are on the crystal's structure and ground state.", "The gap in r²SCAN is typically 20 to 30% too narrow, by our tests."], "caution": "Some of these results are doubtful; see the notes after them.", "values": {"refractive_index_at_long_wavelengths": 1.68, "electronic_permittivity": 2.83, "refractive_index_at_589_nm": 1.71, "refractive_index_at_589_nm_by_polarisation": {"at 19° from c": 1.65, "along b": 1.71, "at 44° from a": 1.76}, "birefringence_at_long_wavelengths": 0.099, "birefringence_at_589_nm": 0.102, "abbe_number": 38, "onset_of_direct_absorption_at_1_per_μm_eV": 5.98, "onset_above_band_gap_eV": 0.2, "onset_of_direct_absorption_at_10_per_μm_eV": 6.05, "direct_absorption_at_589_nm_per_μm": 0, "efficiency_of_an_ideal_solar_cell_0.5_μm_thick_by_direct_absorption_percent": 0.0}, "structure": {"cell": {"a": 9.204, "b": 10.148, "c": 7.465, "beta": 115}, "sites": [["Rb", "4e", 0, 0.1292, 0.25], ["Sb", "4e", 0, 0.5712, 0.25], ["C", "8f", 0.2155, 0.3918, 0.2818], ["O", "8f", 0.0719, 0.4076, 0.1278], ["O", "8f", 0.1986, 0.2044, 0.6991], ["O", "8f", 0.246, 0.4885, 0.4082]], "relaxed_in": "r²SCAN", "starting_structure": "a calculated one from the Alexandria database"}, "ground_state": {"method": "r²SCAN", "program": "dft", "energy_above_hull_meV_per_atom": 18, "magnetic_order": "none"}, "notes_on_the_results": {"notes": ["Every transition is moved up by 0.99 eV, which makes the least direct gap 5.88 eV, as in HSE06. The band gap in HSE06 is 5.78 eV, and without phonons nothing is absorbed between the two.", "The transition across r²SCAN's least direct gap, at the zone-boundary point k = (0, 1, 0), is forbidden or nearly so: its Kane energy 2|p|²/m is under 0.01 eV. The first transition at that point whose mean Kane energy is 1 eV or more lies 0.39 eV higher.", "Some polarisation reaches 1 per μm at 5.95 eV, and at 6.05 eV all of them do, a spread of 0.10 eV. The first polarisation lies at 8° from c and the last nearly perpendicular to the bc plane, 85° apart.", "Up to 13 eV, the mean ε₂, smoothed by 0.1 eV, has peaks of 3.4 at 6.6 eV, 3.3 at 7.4 eV and 4.0 at 8.9 eV.", "Spin–orbit coupling, which is left out, narrows the least direct gap by 0.07 eV, and may move the onsets by as much.", "The onsets share the error of HSE06's gap. In our tests on crystals other than halides to which it gave 4 to 6 eV, HSE06 missed 14 measured band gaps by 0.4 eV on average, nearly always too narrow, and 28 edges of absorption by as much, either way."]}, "run_times": {"this_property": ["HSE06 single point with band energies (20 atoms, 18 k-points, bands at 5 k-points): 21 s on 16 vCPUs (Intel Xeon).", "r²SCAN single point with independent-particle optics (20 atoms, 48 k-points, 134 bands, k·p interpolation between the k-points): 53 s on 4 vCPUs (AMD EPYC).", "r²SCAN single point with independent-particle optics (20 atoms, 48 k-points, 1 k-point for the optics, 41 empty bands): 20 s on 4 vCPUs (AMD EPYC).", "Together these used 10 vCPU-minutes."]}}